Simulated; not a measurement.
{"series": "Permittivity and gap: rutile TiO₂ with 1 Al for Ti and 1 interstitial H in 8 formula units, in the lowest arrangement found, as a (hkl) film at −2% biaxial strain", "what_changes": "the film's plane", "about": "These values are gathered from the members' own records, and the series may have further members that aren't given here. A pair of members is compared in the methods that have both. The methods disagree on it if two put it in opposite orders, each by more than any stated margin, and it's otherwise too close to tell if one is within that margin. Signs are counted likewise. A percentage is null where the mean size is within the margin. Agreement between methods doesn't show that they're right.", "quantities": [{"quantity": "1000 over the static permittivity normal to the film", "methods_and_checks": ["DFT in VASP at 0 K, in small ordered cells, from structures that the learned potential PET-MAD proposed. Each functional has its own relaxations. A ferroelectric cell's permittivity is that of one frozen domain. So a dopant or strain that makes it more polar can lower it here, and yet raise it at room temperature, by bringing the Curie point nearer. No such permittivity has a check against measurements. Of the checks against measurements that bear on such cells, r²SCAN+rVV10 passed 1 and missed 4, as the members' records say. It missed the check of changes with doping and alloying. A doped cell is one arrangement in one shape of cell, either of which can decide the sign of a change. Undoped rutile TiO₂ is much too soft here. Its permittivity in r²SCAN+rVV10 is about 270 along a and 440 along c, against a measured 90 and 167 at room temperature, and 115 and 251 at 4 K (Samara and Peercy). So it probably turns polar too readily with strain or dopants. In PBEsol even the stress-free crystal distorts, by its vibration at (½, ½, ¼), which the real one doesn't."], "members": [{"member": "(001)", "note": "By formal charges, its ions' shifts give a polarisation in µC/cm² of 8.9 in r²SCAN+rVV10, 9.4 in PBEsol and 7.4 in the LDA.", "r²SCAN+rVV10": 9.5, "PBEsol": 7.2, "LDA": 9.9}, {"member": "(110)", "note": "By formal charges, its ions' shifts give a polarisation in µC/cm² of 14.1 in r²SCAN+rVV10, 15.5 in PBEsol and 11.8 in the LDA. Its own record lists a doubt.", "r²SCAN+rVV10": 16.5, "PBEsol": 16.9, "LDA": 14.4}], "agreement": {"margin": 0.4, "all methods": {"on_each_member's_sign": {"agree": 2, "disagree": 0}, "on_each_pair's_order": {"agree": 1, "disagree": 0}}, "PBEsol against r²SCAN+rVV10": {"on_each_member's_sign": {"agree": 2, "disagree": 0}, "on_each_pair's_order": {"agree": 1, "disagree": 0}, "mean_difference": -0.95, "mean_absolute_difference_as_percent_of_the_mean_size": 10.4, "mean_absolute_difference_in_changes_between_members_as_percent_of_their_mean_size": 38.6}, "LDA against r²SCAN+rVV10": {"on_each_member's_sign": {"agree": 2, "disagree": 0}, "on_each_pair's_order": {"agree": 1, "disagree": 0}, "mean_difference": -0.85, "mean_absolute_difference_as_percent_of_the_mean_size": 9.6, "mean_absolute_difference_in_changes_between_members_as_percent_of_their_mean_size": 35.7}}}, {"quantity": "1000 over the mean static permittivity", "methods_and_checks": ["DFT in VASP at 0 K, in small ordered cells, from structures that the learned potential PET-MAD proposed. Each functional has its own relaxations. A ferroelectric cell's permittivity is that of one frozen domain. So a dopant or strain that makes it more polar can lower it here, and yet raise it at room temperature, by bringing the Curie point nearer. No such permittivity has a check against measurements. Of the checks against measurements that bear on such cells, r²SCAN+rVV10 passed 1 and missed 4, as the members' records say. It missed the check of changes with doping and alloying. A doped cell is one arrangement in one shape of cell, either of which can decide the sign of a change. Undoped rutile TiO₂ is much too soft here. Its permittivity in r²SCAN+rVV10 is about 270 along a and 440 along c, against a measured 90 and 167 at room temperature, and 115 and 251 at 4 K (Samara and Peercy). So it probably turns polar too readily with strain or dopants. In PBEsol even the stress-free crystal distorts, by its vibration at (½, ½, ¼), which the real one doesn't."], "members": [{"member": "(001)", "note": "By formal charges, its ions' shifts give a polarisation in µC/cm² of 8.9 in r²SCAN+rVV10, 9.4 in PBEsol and 7.4 in the LDA.", "r²SCAN+rVV10": 10.2, "PBEsol": 7.1, "LDA": 11.1}, {"member": "(110)", "note": "By formal charges, its ions' shifts give a polarisation in µC/cm² of 14.1 in r²SCAN+rVV10, 15.5 in PBEsol and 11.8 in the LDA. Its own record lists a doubt.", "r²SCAN+rVV10": 19.3, "PBEsol": 18.4, "LDA": 17.8}], "agreement": {"margin": 0.4, "all methods": {"on_each_member's_sign": {"agree": 2, "disagree": 0}, "on_each_pair's_order": {"agree": 1, "disagree": 0}}, "PBEsol against r²SCAN+rVV10": {"on_each_member's_sign": {"agree": 2, "disagree": 0}, "on_each_pair's_order": {"agree": 1, "disagree": 0}, "mean_difference": -2.0, "mean_absolute_difference_as_percent_of_the_mean_size": 13.6, "mean_absolute_difference_in_changes_between_members_as_percent_of_their_mean_size": 24.2}, "LDA against r²SCAN+rVV10": {"on_each_member's_sign": {"agree": 2, "disagree": 0}, "on_each_pair's_order": {"agree": 1, "disagree": 0}, "mean_difference": -0.3, "mean_absolute_difference_as_percent_of_the_mean_size": 8.1, "mean_absolute_difference_in_changes_between_members_as_percent_of_their_mean_size": 26.4}}}, {"quantity": "the permittivity between fields of ±1 MV/cm normal to the film", "methods_and_checks": ["DFT in VASP at 0 K, in small ordered cells, from structures that the learned potential PET-MAD proposed. Each functional has its own relaxations. Of the checks against measurements that bear on such cells, r²SCAN+rVV10 passed none and missed 1, as the members' records say. A doped cell is one arrangement in one shape of cell, either of which can decide the sign of a change."], "members": [{"member": "(001)", "r²SCAN+rVV10": 102.0, "PBEsol": 129.0, "LDA": 98.6}, {"member": "(110)", "note": "Its own record lists a doubt.", "r²SCAN+rVV10": 64.1, "PBEsol": 64.1, "LDA": 72.7}], "agreement": {"margin": 3.0, "all methods": {"on_each_member's_sign": {"agree": 2, "disagree": 0}, "on_each_pair's_order": {"agree": 1, "disagree": 0}}, "PBEsol against r²SCAN+rVV10": {"on_each_member's_sign": {"agree": 2, "disagree": 0}, "on_each_pair's_order": {"agree": 1, "disagree": 0}, "mean_difference": 13.5, "mean_absolute_difference_as_percent_of_the_mean_size": 16.3, "mean_absolute_difference_in_changes_between_members_as_percent_of_their_mean_size": 71.2}, "LDA against r²SCAN+rVV10": {"on_each_member's_sign": {"agree": 2, "disagree": 0}, "on_each_pair's_order": {"agree": 1, "disagree": 0}, "mean_difference": 2.6, "mean_absolute_difference_as_percent_of_the_mean_size": 7.2, "mean_absolute_difference_in_changes_between_members_as_percent_of_their_mean_size": 31.7}}}, {"quantity": "the gap, in eV", "methods_and_checks": ["DFT in VASP at 0 K, in small ordered cells, from structures that the learned potential PET-MAD proposed. Each functional has its own relaxations, but for the hybrids and any G₀W₀, which are on the r²SCAN+rVV10 structures. Of the checks against measurements that bear on such cells, HSE06 passed 1 and missed none, as the members' records say. A doped cell is one arrangement in one shape of cell, either of which can decide the sign of a change."], "members": [{"member": "(001)", "r²SCAN+rVV10": 2.56, "PBEsol": 2.18, "LDA": 2.22, "HSE06": 3.76, "dielectric-dependent hybrid": 3.5}, {"member": "(110)", "note": "Its own record lists a doubt.", "r²SCAN+rVV10": 2.64, "PBEsol": 2.28, "LDA": 2.29, "HSE06": 3.86, "dielectric-dependent hybrid": 3.67}], "agreement": {"margin": 0.02, "all methods": {"on_each_member's_sign": {"agree": 2, "disagree": 0}, "on_each_pair's_order": {"agree": 1, "disagree": 0}}, "PBEsol against r²SCAN+rVV10": {"on_each_member's_sign": {"agree": 2, "disagree": 0}, "on_each_pair's_order": {"agree": 1, "disagree": 0}, "mean_difference": -0.37, "mean_absolute_difference_as_percent_of_the_mean_size": 14.2, "mean_absolute_difference_in_changes_between_members_as_percent_of_their_mean_size": 25.0}, "LDA against r²SCAN+rVV10": {"on_each_member's_sign": {"agree": 2, "disagree": 0}, "on_each_pair's_order": {"agree": 1, "disagree": 0}, "mean_difference": -0.345, "mean_absolute_difference_as_percent_of_the_mean_size": 13.3, "mean_absolute_difference_in_changes_between_members_as_percent_of_their_mean_size": 12.5}, "HSE06 against r²SCAN+rVV10": {"on_each_member's_sign": {"agree": 2, "disagree": 0}, "on_each_pair's_order": {"agree": 1, "disagree": 0}, "mean_difference": 1.21, "mean_absolute_difference_as_percent_of_the_mean_size": 46.5, "mean_absolute_difference_in_changes_between_members_as_percent_of_their_mean_size": 25.0}, "dielectric-dependent hybrid against r²SCAN+rVV10": {"on_each_member's_sign": {"agree": 2, "disagree": 0}, "on_each_pair's_order": {"agree": 1, "disagree": 0}, "mean_difference": 0.985, "mean_absolute_difference_as_percent_of_the_mean_size": 37.9, "mean_absolute_difference_in_changes_between_members_as_percent_of_their_mean_size": 112.5}}}]}